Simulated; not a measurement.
{"formula": "C9H12N2O5", "space_group": "P2_1", "property": "effective masses", "method": {"name": "r²SCAN+rVV10 without spin–orbit coupling or phonons, as the bare bands' conductivity masses, averaged over each edge's carriers at 300 K", "program": "The DFT code and BoltzTraP2 26.3.1"}, "notes": ["A carrier's mass is the harmonic mean over directions.", "The distance to the next band is the least at one k-point, among the states within 0.1 eV of the edge.", "A density-of-states mass gives the effective density of states at 300 K, and can lie under the conductivity mass where a band isn't parabolic.", "Values are capped at 50 mₑ. A heavier mass is only rough, and the interpolation's noise can make it far too light.", "Coordinates of k are in the reciprocal axes of the conventional cell.", "The remaining notes are on the crystal's structure and ground state.", "In a crystal of molecules, the gap in r²SCAN+rVV10 was typically 35 to 45% narrower than by G₀W₀ in our tests."], "caution": "Some of these results are doubtful; see the notes after them.", "structure": {"cell": {"a": 7.314, "b": 6.751, "c": 9.357, "beta": 107.68}, "sites": [["C", "2a", 0.0149, 0, 0.1164], ["C", "2a", 0.0699, 0.4316, 0.7565], ["C", "2a", 0.0764, 0.0115, 0.3914], ["C", "2a", 0.0742, 0.2092, 0.7504], ["C", "2a", 0.1555, 0.1632, 0.1896], ["C", "2a", 0.25, 0.0824, 0.3476], ["C", "2a", 0.2641, 0.527, 0.7884], ["C", "2a", 0.3812, 0.2256, 0.4575], ["C", "2a", 0.4239, 0.2063, 0.8293], ["H", "2a", 0.0105, 0.1363, 0.4311], ["H", "2a", 0.0956, 0.8769, 0.0889], ["H", "2a", 0.096, 0.5463, 0.9849], ["H", "2a", 0.0788, 0.3008, 0.1955], ["H", "2a", 0.112, 0.8982, 0.4785], ["H", "2a", 0.2116, 0.4583, 0.425], ["H", "2a", 0.2477, 0.9646, 0.7752], ["H", "2a", 0.3371, 0.9542, 0.3369], ["H", "2a", 0.3544, 0.3182, 0.1358], ["H", "2a", 0.4662, 0.145, 0.5568], ["H", "2a", 0.4843, 0.2892, 0.4055], ["H", "2a", 0.4493, 0.9838, 0.1296], ["O", "2a", 0.0751, 0.614, 0.2815], ["O", "2a", 0.2838, 0.7056, 0.7778], ["O", "2a", 0.2822, 0.3768, 0.5096], ["O", "2a", 0.2836, 0.1956, 0.1037], ["O", "2a", 0.4271, 0.6111, 0.14], ["N", "2a", 0.2471, 0.1163, 0.7788], ["N", "2a", 0.4222, 0.4088, 0.8415]], "relaxed_in": "r²SCAN+rVV10", "starting_structure": "a measured one from the Crystallography Open Database"}, "values": {"electron_mass_mₑ": 18, "electron_masses_by_direction_mₑ": {"along b": 12, "at 17° from the normal to the bc plane": 19, "at 17° from c": 31}, "electron_density_of_states_mass_mₑ": 9.5, "effective_density_of_conduction_states_at_300_K_per_cm3": 7.3e+20, "conduction_bottom_at": "Γ", "distance_to_the_next_conduction_band_eV": 0.0, "hole_mass_mₑ": 18, "hole_masses_by_direction_mₑ": {"at 3° from a": 12, "along b": 13, "at 3° from the normal to the ab plane": "over 50"}, "hole_density_of_states_mass_mₑ": 23, "effective_density_of_valence_states_at_300_K_per_cm3": 2.7e+21, "valence_top_at": "near k = (0.22, 0, 0.18)", "distance_to_the_next_valence_band_eV": 0.0}, "ground_state": {"method": "r²SCAN+rVV10", "program": "dft", "energy_above_hull_meV_per_atom": 161, "magnetic_order": "none"}, "notes_on_the_results": {"notes": ["Holes, whose edge lies at a point near k = (0.22, 0, 0.18): 12.3 mₑ at 3° from a, 13.0 along b and 180 at 3° from the normal to the ab plane, with a harmonic mean of 18.3. Their density-of-states mass, with all bands and valleys, is 22.6 mₑ. At the edge's own wavevector, the next band lies 0.13 eV lower. Among the states within 0.1 eV of the edge, that vertical distance falls to zero.", "HSE06 puts the valence top at zone-boundary point k = (0.5, 0, 0), so the holes' masses may differ from these.", "The remaining notes are on the crystal's structure and ground state.", "Its volume ends 6% smaller than in the measured structure from which it began. The calculation leaves out thermal and zero-point expansion."], "on_the_method": {"known_error": "We have no test on crystals of molecules or on bands as narrow as its electrons' and holes', whose masses depend strongly on the functional, and whose real carriers often hop as small polarons."}}, "run_times": {"this_property": ["r²SCAN+rVV10 single point with band energies, 6 runs (56 atoms, 24 k-points): from 13 s (bands at 1 k-point) to 1.7 min (bands at 253 k-points) on 16 vCPUs (Intel Xeon), summing to 6.0 min.", "BoltzTraP2, band interpolation and Boltzmann transport (56 atoms, 8 bands, 529 irreducible k-points): 4 s on 4 vCPUs (Intel Xeon).", "Together these used 97 vCPU-minutes."]}}